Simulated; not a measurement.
{"formula": "Mn2Sb", "space_group": "P4/nmm", "property": "a structure, formation energy and energy above competing phases from up to four learned potentials", "method": {"name": "a look by learned potentials, starting from the crystal as relaxed in r²SCAN", "program": "UPET 0.3.1; MACE 0.3.16; ASE 3.30", "run_in": "the learned potential PET-OMATPES", "as_run": ["Learned potentials relaxed the crystal again, with its symmetry kept, so the structure and all values here come from their relaxations and not from DFT's. They give no moments and no gap. This is PET-OMATPES's structure."], "in_general": "Up to four learned potentials, and not DFT, relax the crystal, its elements and its likeliest competing phases: PET-MAD 1.6 and PET-OMATPES, which learned r²SCAN, and PET-OMat and MACE-MPA-0, which learned PBE. The first that suits it gives the values. None has dispersion or tells magnetic orders apart. For nine in ten dense, nonmagnetic crystals, volume was within 1% of r²SCAN's, and energy above competing phases within 25 meV per atom. ASE relaxes each structure, and our own scripts compare their energies. A gas is taken as a solid, with a fixed correction to r²SCAN's gas in the potentials that learned that functional.", "caveats": ["In our tests against r²SCAN, PET-OMATPES's formation energies were typically 0.05 eV too low for each Mn (with a scatter of 0.07)."]}, "notes": ["potential | learned from | space group | volume (Å³ per atom) | formation energy (eV per atom) | height above the lowest mixture (meV per atom)", "In our tests against r²SCAN, PET-OMATPES's formation energies were typically 0.05 eV too low for each Mn (with a scatter of 0.07).", "Fixed settings of the potentials' relaxations of a crystal and its competing phases, unless a run says otherwise: BFGS moves the atoms and the cell together, in steps of up to 0.15 Å, until the forces are under 0.003 eV/Å or ten energies in a row lie within 0.04 meV per atom. It stops after 300 steps, or fewer in a cell of over 20 atoms, and has then settled only if its energy moved by under 2 meV per atom in the last fifth of those steps."], "caution": "Some of these results are doubtful; see the notes after them.", "values": {"volume_in_a_learned_potential_at_its_own_relaxed_structure_in_Å³_per_atom": 18.51, "formation_energy_in_a_learned_potential_at_its_own_relaxed_structures_in_eV_per_atom": -0.225, "energy_above_competing_phases_in_a_learned_potential_at_its_own_relaxed_structures_in_meV_per_atom": -2}, "structure": {"origin_choice": 2, "cell": {"a": 4.169, "c": 6.505}, "sites": [["Mn", "2a", 0.75, 0.25, 0], ["Mn", "2c", 0.25, 0.25, 0.2885], ["Sb", "2c", 0.25, 0.25, 0.7204]], "relaxed_in": "r²SCAN", "starting_structure": "a measured one from the Crystallography Open Database"}, "notes_on_the_results": {"notes": ["Learned potentials relaxed the crystal again, with its symmetry kept, so the structure and all values here come from their relaxations and not from DFT's. They give no moments and no gap. This is PET-OMATPES's structure.", "Relaxed Mn₂Sb: space group P4/nmm, 6 atoms in the primitive cell, 18.51 Å³ per atom, 6.93 g/cm³", "{\"group\": \"P4/nmm\", \"origin\": 2, \"cell\": {\"a\": 4.046, \"c\": 6.783}, \"sites\": [[\"Mn\", \"2a\", 0.75, 0.25, 0], [\"Mn\", \"2c\", 0.25, 0.25, 0.3007], [\"Sb\", \"2c\", 0.25, 0.25, 0.7126]]}", "Neighbours: Mn1 has 4 Sb at 2.81 Å and 8 Mn (4 at 2.86 and 4 at 2.87 Å) [cuboctahedron]. Mn2 has 5 Sb (1 at 2.79 and 4 at 2.86 Å) and 4 Mn at 2.87 Å. Sb has 9 Mn (1 at 2.79, 4 at 2.81 and 4 at 2.86 Å).", "PET-OMATPES | r²SCAN | P4/nmm | 18.51 | −0.225 | −2", "PET-OMat | PBE | P4/nmm | 16.84 | 0.110 | 116", "MACE-MPA-0 | PBE | P4/nmm | 16.67 | 0.098 | 112", "Each potential's energies are on its own scale. It relaxed the elements too, and the listed phases that were likeliest to compete: 7 compounds of other formulas. In PET-OMATPES the energy above these competing phases is −2 meV per atom, which is the height above the mixture.", "PET-MAD is left out, since it learned from calculations without spin. Given the above, the following numbers count as no result, and can be far off. PET-MAD gave a volume of 14.84 Å³ per atom, a formation energy of 0.188 eV per atom and a height of 188 meV per atom above the lowest mixture.", "In PET-OMATPES, the lowest mixture is 67% Mn₃Sb (structure by analogy, space group Cmcm) and 33% MnSb (space group P6_3/mmc), by atoms. In PET-OMat and MACE-MPA-0, it is 67% MnSb (space group P6_3/mmc) and 33% elemental Mn (space group I-43m), by atoms. In PET-MAD, it is 67% elemental Mn (space group I-43m) and 33% elemental Sb (space group R-3m), by atoms.", "Relaxing the crystal took 14 steps in PET-OMATPES (from PET-OMat's result), 14 steps in PET-OMat and 16 steps in MACE-MPA-0."]}, "run_times": {"this_calculation": ["The learned potentials MACE-MPA-0, PET-MAD, PET-OMat and PET-OMATPES, relaxation in each, 12 runs: from 19 s (6 atoms) to 81 s (54 atoms) on 4 vCPUs, summing to 7.0 min."]}}